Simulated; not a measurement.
{"formula": "Ti5Si4", "space_group": "Pnma", "property": "core-level shift in X-ray photoemission", "of": {"line": "Si 2p", "reference": "silicon, in space group 227"}, "method": {"name": "r²SCAN without spin–orbit coupling, with a core electron lifted to the Fermi level on one atom in a supercell of 72 atoms, and the valence electrons relaxed (ΔSCF). Our own script subtracts the reference crystal's result", "program": "VASP 6.6.1, with our DFT code and pydefect 0.10.1 for a charged supercell's images", "known_error": "In our tests on 43 lines of metals it missed the measured shifts by 0.3 eV on average, and Pd's and Pt's in intermetallics were about 0.6 too high."}, "notes": ["The reference is counted from its valence band's top, so the shift is higher than it would be from its Fermi level, by up to its gap. The reference's hole is corrected for its periodic images, and that is subtracted with it.", "The sites of Si are numbered as the structure lists them, and a value without a site is the mean over its atoms.", "A positive shift is a higher binding energy than the reference's. The initial-state part is from the level's depth in the ground state, and the screening part is positive where the hole is screened less well than in the reference. Satellites, vibrations and surfaces are left out.", "The level's depth is from the crystal's own cell, and the screening part from two runs of the supercell with the same settings, with the hole and without. There the hole's atom is a species of its own, and the others may have softer PAW files.", "The reference was calculated at its measured structure."], "values": {"binding_energy_from_the_fermi_level_eV": 98.13, "binding_energy_shift_eV": -0.66, "initial_state_part_eV": -0.36, "screening_part_eV": -0.3, "binding_energy_from_the_fermi_level_by_site_eV": {"Si1": 97.98, "Si2": 98.25, "Si3": 98.15}, "binding_energy_shift_by_site_eV": {"Si1": -0.81, "Si2": -0.54, "Si3": -0.64}, "initial_state_part_by_site_eV": {"Si1": -0.55, "Si2": -0.27, "Si3": -0.31}, "screening_part_by_site_eV": {"Si1": -0.26, "Si2": -0.27, "Si3": -0.33}, "counted_from": "the Fermi level", "reference_counted_from": "the valence band's top"}, "structure": {"cell": {"a": 6.488, "b": 12.638, "c": 6.62}, "sites": [["Ti", "4c", 0.1643, 0.25, 0.0039], ["Ti", "8d", 0.0019, 0.0958, 0.6768], ["Ti", "8d", 0.1594, 0.6261, 0.8271], ["Si", "4c", 0.0397, 0.25, 0.3926], ["Si", "4c", 0.2997, 0.25, 0.6426], ["Si", "8d", 0.1743, 0.0381, 0.0339]], "relaxed_in": "r²SCAN", "starting_structure": "a calculated one from the Materials Cloud three-dimensional crystals database, as copied in the data set Massive Atomic Diversity"}, "ground_state": {"method": "r²SCAN", "program": "our DFT code", "energy_above_hull_meV_per_atom": 0, "magnetic_order": "none"}, "run_times": {"this_property": ["Our DFT code, r²SCAN DFPT permittivity and Born charges with their ground state (2 atoms, 9×9×9 k-mesh, further k-points of its own for the field's response): 3 s on 4 vCPUs (AMD EPYC).", "pydefect, image-charge correction: 2 s on 4 vCPUs (AMD EPYC).", "Its runs, timed or not, include those on its reference."]}}